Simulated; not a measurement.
{"formula": "CsCu2GeF8", "space_group": "C2/m", "property": "band gap", "method": {"name": "HSE06, without phonons or spin–orbit coupling", "program": "dft", "known_error": "In our tests on 44 magnetic insulators of 3d metals, HSE06 missed the measured gap, mostly an edge of absorption, by 0.7 eV on average, and was usually too wide."}, "notes": ["Coordinates of k are in the reciprocal axes of the conventional cell.", "The remaining notes are on the crystal's structure and ground state.", "r²SCAN can choose the wrong magnetic order, or give one to a crystal that really has none."], "caution": "The crystal's structure or ground state is in some doubt; see the notes after the results.", "structure": {"cell": {"a": 8.396, "b": 5.983, "c": 7.892, "beta": 114.91}, "sites": [["Cs", "2a", 0, 0, 0], ["Cu", "4i", 0.4439, 0, 0.7819], ["Ge", "2c", 0, 0, 0.5], ["F", "4i", 0.232, 0, 0.5473], ["F", "4i", 0.3501, 0, 0.9839], ["F", "8j", 0.0403, 0.2142, 0.674]], "relaxed_in": "r²SCAN", "starting_structure": "a calculated one from the Alexandria database"}, "values": {"band_gap_eV": 0.56, "gap_type": "direct", "valence_top_at": "zone-boundary point k = (1, 0, 0)", "conduction_bottom_at": "zone-boundary point k = (1, 0, 0)", "least_direct_gap_eV": 0.56, "sizes_of_the_largest_moments_within_atomic_spheres_μB": {"Cu": 0.42}}, "ground_state": {"method": "r²SCAN", "program": "dft", "energy_above_hull_meV_per_atom": 104, "band_gap_eV": 0.09, "magnetic_order": "ferromagnetic", "kind_of_order_is_decided_in_this_method": false}, "notes_on_the_results": {"notes": ["Both edges belong to the minority spin.", "The valence bands are as high at a point near k = (0, 0.71, 0), to within 0.01 eV.", "The remaining notes are on the crystal's structure and ground state.", "The magnetic order is undecided, since the lowest states are too close to rank with confidence.", "The gap depends on the order: in r²SCAN and on the same k-points, another state, with opposed spins and no net moment, has a gap of 0.21 eV."]}, "run_times": {"this_property": ["HSE06 single point with band energies, 3 runs (12 atoms, 48 k-points, bands at 5 k-points, spin-polarised): 29 to 63 s each on 16 vCPUs (Intel Xeon), summing to 2.4 min.", "PBEsol+U single point, 2 runs (12 atoms, 16 k-points, spin-polarised): 6 to 9 s each on 4 vCPUs (Intel Xeon).", "PBEsol+U search for the lowest filling of the orbitals (12 atoms, 16 k-points, spin-polarised, light settings): 27 s on 4 vCPUs (Intel Xeon).", "Together these used 41 vCPU-minutes."]}}